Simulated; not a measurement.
{"formula": "CrAu8In2", "space_group": "Immm", "property": "Mössbauer parameters", "of": {"nucleus": "197Au"}, "method": {"name": "r²SCAN", "program": "dft", "known_error": "Those of linear gold(I) were 11 to 38% too small, and those of square-planar gold(III) up to 1.9 mm/s off, most of all where the measured one is near zero. These runs use the DFT code's usual PAW data, as the ground state did."}, "notes": ["The hyperfine field rests on the calculated magnetic order, leaves out its orbital and dipolar parts, which can be as large, and isn't given as a value. It has hardly been tested at this nucleus, and may be several times off.", "Spin–orbit coupling is left out, which can move the gradients at and beside Au and In. In our tests it moved some heavy elements' by next to nothing, and Bi's in Bi₂Se₃ by over half.", "The gradients are those of the magnetic state, whose order, uneven filling of the orbitals or slight distortion can give a site a gradient or an asymmetry that the structure's symmetry forbids.", "A range runs over a site's atoms, which the magnetic state makes differ.", "The remaining notes are on the crystal's structure and ground state.", "r²SCAN puts the magnetic metals Cr, Fe and Co too low in energy beside many of their compounds, so one that has been made can seem unstable, most of all where that element is among its competing phases.", "r²SCAN can give a metal moments that are too large, or that the real one lacks, and can choose the wrong order."], "caution": "Some of these results are doubtful; see the notes after them.", "values": {"sites": {"Au1": {"isomer_shift_mm_per_s": null, "quadrupole_splitting_mm_per_s": 0.95, "Vzz_1e21_V_per_m2": 8.9, "asymmetry": 0.19, "Vzz_axis": "along b (towards a neighbouring Au)", "contact_hyperfine_field_T": null}, "Au2": {"isomer_shift_mm_per_s": null, "quadrupole_splitting_mm_per_s": 0.51, "Vzz_1e21_V_per_m2": 4.38, "asymmetry": 0.79, "Vzz_axis": "along a", "contact_hyperfine_field_T": null}, "Au3": {"isomer_shift_mm_per_s": null, "quadrupole_splitting_mm_per_s": 1.12, "Vzz_1e21_V_per_m2": 10.4, "asymmetry": {"from": 0.23, "to": 0.28}, "Vzz_axis": "towards a neighbouring In", "contact_hyperfine_field_T": null}}}, "structure": {"cell": {"a": 4.464, "b": 7.176, "c": 12.756}, "sites": [["Cr", "2a", 0, 0, 0], ["Au", "4h", 0, 0.2177, 0.5], ["Au", "4j", 0.5, 0, 0.1577], ["Au", "8l", 0, 0.2898, 0.1374], ["In", "4i", 0, 0, 0.3009]], "relaxed_in": "r²SCAN", "starting_structure": "a calculated one from the Alexandria database"}, "ground_state": {"method": "r²SCAN", "program": "dft", "energy_above_hull_meV_per_atom": 43, "magnetic_order": "antiferromagnetic", "kind_of_order_is_decided_in_this_method": false}, "notes_on_the_results": {"notes": ["The parameters are for atoms at rest. Velocities are for the γ ray of 77.3 keV. The splitting has the sign of eQVzz, for the ground level's tabulated quadrupole moment Q of +547 mb (Stone, IAEA, INDC(NDS)-0833, 2021). A site's number counts its element's sites in the structure's order.", "At Au1 the isomer shift comes out as +0.75 mm/s.", "At Au1 the calculation gives a contact hyperfine field of size 46.8 T.", "At Au2 the isomer shift comes out as +0.15 mm/s.", "At Au2, a coarser mesh of k-points changes the quadrupole splitting by 0.03 mm/s.", "At Au2 the calculation gives a contact hyperfine field of size 56.6 T.", "At Au3 the isomer shift comes out as +1.88 to +1.93 mm/s.", "At Au3 the calculation gives a contact hyperfine field of size 29.5 to 39.6 T.", "By Löwdin's projections in the DFT code, Au1's d orbitals hold 9.73 electrons, and dxy + dx²−y² − (dxz + dyz)/2 − dz² is −0.02, with z along the axis of Vzz; Au2's d orbitals hold 9.73 electrons, and dxy + dx²−y² − (dxz + dyz)/2 − dz² is +0.02, with z along the axis of Vzz; Au3's d orbitals hold 9.71 electrons, and dxy + dx²−y² − (dxz + dyz)/2 − dz² is −0.05, with z along the axis of Vzz. These counts move charge from anions to cations, so they compare only between sites with like neighbours, and to about 0.03 electron. A positive imbalance makes Vzz more positive, but uneven p orbitals, which aren't counted, often outweigh it.", "The isomer shift is against a source in Pt, from the density at the nucleus by a straight line that is fitted to the measured shifts of 12 sites. It misses those by nearly a fifth of their range, so the shift isn't given as a value.", "The remaining notes are on the crystal's structure and ground state.", "Started from a learned potential's guess instead, DFT relaxes the crystal into another form, with space group Immm and 19.05 Å³ per atom, which is 6 meV per atom lower, and which the energy above the hull doesn't count.", "In its magnetic order, a distortion shifts atoms by up to 0.01 Å, which is averaged out in the structure that is given."]}, "run_times": {"this_property": ["r²SCAN single point with electric field gradients (22 atoms, 540 k-points, spin-polarised): 3.3 min on 16 vCPUs (Intel Xeon).", "r²SCAN single point with electric field gradients on a coarser k-mesh as a check (22 atoms, 240 k-points, spin-polarised): 3.5 min on 16 vCPUs (Intel Xeon).", "r²SCAN single point (22 atoms, 240 k-points, spin-polarised): 63 s on 16 vCPUs (AMD EPYC).", "Together these used 2.1 vCPU-hours."]}}